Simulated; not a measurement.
{"material": "amorphous Ti₀.₉Dy₀.₁O₁.₉₅ on Ga₂AsP", "family": "amorphous insulators on silicon, germanium and other cubic channels", "design": {"channel": "Ga2AsP", "host": "Ti", "guest": "Dy", "share": 0.1, "nitrogen": 0}, "what": "band alignment of amorphous Ti₀.₉Dy₀.₁O₁.₉₅ and Ga₂AsP(001), as the mean of 10 stacks", "method": "A stack is periodic, with two abrupt interfaces on Ga₂AsP(001), and has no native oxide, interlayer or hydrogen. No fixed charge is added. Both of the channel's faces end in Ga. The insulator has just enough extra anions to take the electrons of the faces' cut bonds. The channel is an unstrained, ordered cell of eight atoms, and not a random alloy. The insulator was melted and quenched between the faces by the learned potential PET-MAD, with every mass set to 25 u, under restraints that keep the channel whole, its back bonds free of anions, the anions apart and the film unpolarised. Then r²SCAN relaxed it for up to about eight steps at one k-point, with the channel's inner planes held, and lined up the two sides by the potentials at their atoms. The insulator's edges are medians over 6 cells of the glass alone, which PET-MAD quenched and r²SCAN relaxed. They are from PBE0 with 1/ε∞ of exact exchange, in one snapshot of PET-MAD's zero-point and 300 K vibrations. The channel's edges are HSE06's at r²SCAN's lattice, with the valence edge raised as spin–orbit coupling raises r²SCAN's. The code is our DFT code, but for the channel's lattice and spin–orbit shift and the glass's ε∞, which are VASP's. VASP is version 6.6.1, in our patched build r9 for the channel, and our patched build r10 for the permittivity. Stacks and cells of the glass are tested by their structures, with limits of our own, and those that fail are left out of the means. A stack fails if no chain of bonds leads through its insulator, if it holds a molecule of N₂, or if it partly crystallised. A cell of the glass fails for either of the last two reasons, and also counts as partly crystallised if neighbouring cations' bond-order vectors q₆ overlap by over 0.5 on average. One with a bond between two anions is also run in r²SCAN on 2×2×2 k-points, and fails unless it has a gap of at least 0.5 eV there. Any that fail several tests are counted under only one. The method's own check against measurements was made without these tests. In 6 of the 6 cells of the glass that count, the conduction edge passes over a different number of empty levels in the snapshot than at rest, so its shift with the vibrations is partly a change of level. PET-MAD gives forces in two ways, as the gradient of its energy and by a quicker direct prediction, which needn't agree with it. The glass alone was quenched with the gradient. The stacks, and the glasses in the method's own check against measurements, were quenched with the direct forces. On average, the middles of the stacks' films are 90% as dense as the glass. The optical permittivity is from r²SCAN in VASP.", "check_against_measurements": {"summary": "This method failed its check, against internal photoemission from one group on 12 channels and photoemission from seven groups on silicon. Between channels, a change in the insulator's conduction edge over the channel's valence edge was 0.68 eV off (root mean square), where 0.5 was allowed and predicting no change gives 0.70. A change of insulator was 0.69 eV off for electrons, against 0.64, and 0.87 for holes, against 0.92. Without silica, both were about twice as far off as predicting no change. Against internal photoemission, the conduction edges of insulators other than silica lay 0.5 eV too low on silicon, on average, and 0.5 eV too high on germanium. Barriers for holes were 0.7 eV too high on average, and Al₂O₃'s and HfO₂'s on silicon 0.9 to 2.3 eV too high. Nine of the alloy channels weren't compared, SiGe among them. The channel's gap, which the barrier for electrons subtracts, is unchecked, as are the density, the permittivity and the bonds.", "properties": {}}, "known_limit": "Where our DFT code holds a lanthanide's 4f shell in the core, it uses pslibrary's PAW files with an added f projector. That projector was set by agreement with VASP, so a repeat in VASP isn't wholly independent.", "caveats": ["The potential feels no long-range field, and it sets where the ions near the interface end up, and so the interface's dipole. Melting eight pairs again in r²SCAN moved their mean barriers by up to 0.7 eV, and the standard errors leave that out.", "A stack has a gap if r²SCAN gives it over 0.3 eV at its one k-point. The others are averaged in, and the mean is unsound if they are the majority.", "The learned potential treated Dy as Y. DFT has Dy with its 4f shell in the core, so the edges leave out any 4f levels.", "By our own rule, a cell is partly crystallised if its cations' strongest Bragg peak is over half a perfect crystal's. Glassy ones have 0.15 to 0.4 of it, and some lie between.", "The hybrid's gaps of these glasses can miss those of real films by about 2 eV either way. Silica's is 9.9 eV against a measured 8.9 (Afanas'ev and Stesmans, 2000)."], "percent_of_stacks_with_a_gap": 100.0, "channel_gap_ev": 1.815, "values": {"electron_barrier_ev": 0.248, "hole_barrier_ev": 2.538, "insulator_gap_ev": 4.602, "density_g_cm3": 3.939, "optical_permittivity": 4.611}, "standard_errors_of_sampling": {"electron_barrier_ev": 0.102, "hole_barrier_ev": 0.088, "insulator_gap_ev": 0.074, "density_g_cm3": 0.046, "optical_permittivity": 0.073}, "standard_deviation_between_stacks_ev": 0.236, "with_the_glass_edges_from": {"r2scan": {"electron_barrier_ev": -0.375, "hole_barrier_ev": 1.952}, "hse06": {"electron_barrier_ev": 0.147, "hole_barrier_ev": 2.594}, "dielectric_dependent_pbe0_at_rest": {"electron_barrier_ev": 0.381, "hole_barrier_ev": 2.814}}, "tests_of_the_structures": {"stacks": {"calculated": 10, "passed": 10}, "cells_of_the_glass": {"calculated": 6, "passed": 6}}, "definitions": "The barrier for holes is the channel's valence edge less the insulator's, and that for electrons is the insulator's conduction edge less the channel's. By our own rule, the glass's valence edge passes over one filled level for every 20 anions, which in oxides usually puts it 0.2 to 0.7 eV under the highest, and with nitrogen can put it further. Its conduction edge passes over up to as many empty levels that are spread over fewer than ten atoms.", "run_times": ["r²SCAN and HSE06 on the channel's crystal in our DFT code (8 atoms): 49 s on 16 vCPUs (AMD EPYC).", "melt and quench of the insulator on the channel with PET-MAD, 10 runs (224 atoms): 510 to 1,160 s each on 16 vCPUs (AMD EPYC, Intel Xeon).", "r²SCAN relaxation of the stack in our DFT code, 10 runs (224 atoms): 182 to 476 s each on 16 vCPUs (AMD EPYC, Intel Xeon).", "melt, quench and vibrations of the glass with PET-MAD, on its energy's gradient, 6 runs (106 atoms): 3,571 to 3,688 s each on 4 vCPUs (AMD EPYC).", "r²SCAN relaxation of the glass in our DFT code, 6 runs (106 atoms): 154 to 580 s each on 16 vCPUs (AMD EPYC).", "levels of the glass in our DFT code, once with HSE06 and twice with dielectric-dependent PBE0, 6 runs (106 atoms): 345 to 562 s each on 16 vCPUs (AMD EPYC, Intel Xeon)."]}